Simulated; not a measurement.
{"formula": "Hf2ZrNi4As4", "space_group": "Pm", "property": "electric field gradients and quadrupole couplings", "method": {"name": "r²SCAN", "program": "our DFT code", "known_error": "In our tests on 74 crystals, 83 quadrupole couplings of various elements lay typically 10% from the measured ones, and within 25% four times in five, though small ones can be far off."}, "notes": ["The gradients are for atoms at rest. Vzz is the tensor's principal value of largest size. A coupling is the size of eQVzz/h, for the isotope's tabulated quadrupole moment Q (Stone, IAEA, INDC(NDS)-0833, 2021). A site's number counts its element's sites in the structure's order.", "Spin–orbit coupling is left out, which can move the gradients at and beside Hf. In our tests it moved some heavy elements' by next to nothing, and Bi's in Bi₂Se₃ by over half.", "The gradient at Ni1, Ni2, Ni3 and Ni4 is less sure than the known error says. In our repeats of gradients over 0.3 × 10²¹ V/m² that passed our other checks, our DFT code's and VASP's sizes differed by over a quarter at 17 of 48 sites of Ni and 12 of 44 of Ir, against 4% of all others."], "caution": "Some of these results are doubtful; see the notes after them.", "structure": {"cell": {"a": 6.393, "b": 3.802, "c": 7.194, "beta": 90.16}, "sites": [["Hf", "1a", 0, 0, 0], ["Hf", "1a", 0.4906, 0, 0.866], ["Zr", "1b", 0.5421, 0.5, 0.4871], ["Ni", "1a", 0.4012, 0, 0.2367], ["Ni", "1a", 0.8774, 0, 0.6225], ["Ni", "1b", 0.1702, 0.5, 0.7397], ["Ni", "1b", 0.6572, 0.5, 0.1162], ["As", "1a", 0.2437, 0, 0.5487], ["As", "1a", 0.7843, 0, 0.3033], ["As", "1b", 0.2775, 0.5, 0.0773], ["As", "1b", 0.788, 0.5, 0.8011]], "relaxed_in": "r²SCAN", "starting_structure": "a calculated one from the Open Quantum Materials Database"}, "values": {"sites": {"Hf1": {"Vzz_1e21_V_per_m2": -8.65, "asymmetry": 0.77, "isotope": "177Hf", "quadrupole_coupling_size_MHz": 705, "highest_NQR_line_MHz": 142}, "Hf2": {"Vzz_1e21_V_per_m2": -9.63, "asymmetry": 0.26, "isotope": "177Hf", "quadrupole_coupling_size_MHz": 784, "highest_NQR_line_MHz": 167}, "Zr": {"Vzz_1e21_V_per_m2": 6.1, "asymmetry": 0.98, "isotope": "91Zr", "quadrupole_coupling_size_MHz": 25.9, "highest_NQR_line_MHz": 6.88}, "Ni1": {"Vzz_1e21_V_per_m2": -1.51, "asymmetry": 0.27, "isotope": "61Ni", "quadrupole_coupling_size_MHz": 5.93, "highest_NQR_line_MHz": 3.0}, "Ni2": {"Vzz_1e21_V_per_m2": 0.95, "asymmetry": 0.98, "isotope": "61Ni", "quadrupole_coupling_size_MHz": 3.71, "highest_NQR_line_MHz": 2.13}, "Ni3": {"Vzz_1e21_V_per_m2": 1.9, "asymmetry": 0.55, "isotope": "61Ni", "quadrupole_coupling_size_MHz": 7.44, "highest_NQR_line_MHz": 3.9}, "Ni4": {"Vzz_1e21_V_per_m2": 3.74, "asymmetry": 0.44, "isotope": "61Ni", "quadrupole_coupling_size_MHz": 14.7, "highest_NQR_line_MHz": 7.56}, "As1": {"Vzz_1e21_V_per_m2": 3.65, "asymmetry": 0.55, "Vzz_axis": "along c", "isotope": "75As", "quadrupole_coupling_size_MHz": 27.4, "highest_NQR_line_MHz": 14.4}, "As2": {"Vzz_1e21_V_per_m2": -14.9, "asymmetry": 0.83, "Vzz_axis": "towards a neighbouring Hf", "isotope": "75As", "quadrupole_coupling_size_MHz": 112, "highest_NQR_line_MHz": 62.1}, "As3": {"Vzz_1e21_V_per_m2": 11.4, "asymmetry": 0.13, "Vzz_axis": "towards a neighbouring Ni", "isotope": "75As", "quadrupole_coupling_size_MHz": 85.7, "highest_NQR_line_MHz": 43.0}, "As4": {"Vzz_1e21_V_per_m2": 4.96, "asymmetry": 0.29, "Vzz_axis": "at 55° to its shortest bond (to Ni)", "isotope": "75As", "quadrupole_coupling_size_MHz": 37.3, "highest_NQR_line_MHz": 18.9}}}, "ground_state": {"method": "r²SCAN", "program": "our DFT code", "energy_above_hull_meV_per_atom": 21, "magnetic_order": "none"}, "notes_on_the_results": {"notes": ["By Löwdin's projections, As2's p orbital along the axis of Vzz holds 1.38 electrons, and the two across it 1.25 each on average; As3's p orbital along the axis of Vzz holds 1.23 electrons, and the two across it 1.32 each on average; As4's p orbital along the axis of Vzz holds 1.30 electrons, and the two across it 1.31 each on average. These counts move charge from anions to cations, so they compare only between sites with like neighbours, and to about 0.03 electron. In our tests an imbalance of under 0.2 electron followed the gradient poorly.", "At Hf1, Hf2, Zr, Ni1, Ni2, Ni3 and Ni4, a coarser mesh of k-points may change the gradient by up to a quarter, or by 0.04 × 10²¹ V/m² where it is small.", "Where the asymmetry is near 1, Vzz's sign and axis say little."]}, "run_times": {"this_property": ["Our DFT code, r²SCAN single point with electric field gradients, 2 runs (11 atoms): 31 s (500 k-points) and 55 s (1,008 k-points) on 16 vCPUs (AMD EPYC).", "Our DFT code, r²SCAN single point (11 atoms, 500 k-points): 41 s on 16 vCPUs (AMD EPYC).", "Together these used 34 vCPU-minutes."]}}